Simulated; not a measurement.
{"formula": "C24H30F8N2O6", "space_group": "P-1", "property": "band gap", "method": {"name": "HSE06, without phonons or spin–orbit coupling, but for the values that name the coupling", "program": "dft", "known_error": "In our tests on crystals of molecules or rare-gas atoms, HSE06's gap was 2 to 4.6 eV narrower than our G₀W₀'s and 3.8 narrower than one measured band gap, though 0.3 above one edge of absorption."}, "notes": ["HSE06's band edges were sought on its k-mesh, at points where the ground state's bands lie at or near their edges, and where its own levels pointed to a narrower gap. So a place that symmetry doesn't fix is usually taken from those bands, and is only rough.", "Coordinates of k are in the reciprocal axes of the conventional cell."], "caution": "The crystal's structure or ground state is in some doubt; see the notes after the results.", "values": {"band_gap_eV": 5.1, "gap_type": "indirect, but nearly direct", "valence_top_at": "zone-boundary point k = (0.5, 0, −0.5)", "conduction_bottom_at": "zone-boundary point k = (0, 0.5, −0.5)", "least_direct_gap_eV": 5.12, "least_direct_gap_at": "near k = (0.12, 0.11, −0.18)", "band_gap_with_spin_orbit_eV": 5.1}, "structure": {"cell": {"a": 8.779, "b": 9.552, "c": 9.578, "alpha": 117.36, "beta": 104.53, "gamma": 102.81}, "sites": [["C", "2i", 0.0263, 0.3, 0.2829], ["C", "2i", 0.0596, 0.4796, 0.3274], ["C", "2i", 0.1454, 0.0922, 0.2076], ["C", "2i", 0.2183, 0.3545, 0.9354], ["C", "2i", 0.2387, 0.2291, 0.8011], ["C", "2i", 0.2938, 0.0588, 0.1692], ["C", "2i", 0.2823, 0.5184, 0.9699], ["C", "2i", 0.2683, 0.7594, 0.5126], ["C", "2i", 0.3177, 0.2641, 0.7064], ["C", "2i", 0.3617, 0.5557, 0.8767], ["C", "2i", 0.3837, 0.4298, 0.7409], ["C", "2i", 0.4153, 0.8768, 0.6859], ["H", "2i", -0.052, 0.5093, 0.3404], ["H", "2i", 0.0258, -0.0156, 0.104], ["H", "2i", 0.0361, 0.2955, 0.3973], ["H", "2i", 0.1042, 0.7861, 0.8162], ["H", "2i", 0.0792, 0.4913, 0.2237], ["H", "2i", 0.1538, 0.1001, 0.3274], ["H", "2i", 0.1653, 0.3273, 0.0149], ["H", "2i", 0.1678, 0.8104, 0.5096], ["H", "2i", 0.2799, 0.9295, 0.1376], ["H", "2i", 0.2967, 0.0662, 0.0586], ["H", "2i", 0.3103, 0.7532, 0.4118], ["H", "2i", 0.3765, 0.8791, 0.787], ["H", "2i", 0.461, 0.3678, 0.5443], ["H", "2i", 0.4587, 1.0068, 0.7133], ["H", "2i", 0.4928, 0.5804, 0.6672], ["O", "2i", 0.1488, 0.2478, 0.2237], ["O", "2i", 0.2065, 0.5943, 0.4838], ["O", "2i", 0.4487, 0.1813, 0.3166], ["N", "2i", 0.4713, 0.4663, 0.656], ["F", "2i", 0.1838, 0.0672, 0.7621], ["F", "2i", 0.2694, 0.6483, 0.0999], ["F", "2i", 0.3375, 0.1372, 0.5795], ["F", "2i", 0.4239, 0.7188, 0.9189]], "relaxed_in": "r²SCAN+rVV10", "starting_structure": "a measured one from the Crystallography Open Database"}, "ground_state": {"method": "r²SCAN+rVV10", "program": "dft", "energy_above_hull_meV_per_atom": 324, "band_gap_eV": 4.23, "magnetic_order": "none"}, "notes_on_the_results": {"notes": ["Spin–orbit coupling doesn't change the gap in r²SCAN on this structure, and so is taken not to change HSE06's.", "The remaining notes are on the crystal's structure and ground state.", "The crystal's relaxation moved far from the starting structure.", "Its volume ends 9% smaller than in the measured structure from which it began. The calculation leaves out thermal and zero-point expansion."]}, "run_times": {"this_property": ["HSE06 single point with band energies (70 atoms, 8 k-points, bands at 6 k-points): 29 s on 16 vCPUs (AMD EPYC).", "r²SCAN single point, 2 runs (70 atoms): 21 s (64 k-points) and 23 s (3×3×3 k-mesh) on 16 vCPUs.", "r²SCAN single point with band energies, 3 runs (70 atoms, 3×3×3 k-mesh): from 17 s (bands at 54 k-points) to 38 s (bands at 107 k-points) on 16 vCPUs, summing to 84 s.", "r²SCAN+SOC single point with band energies (70 atoms, 3×3×3 k-mesh, with a search for the band edges over many further k-points): 62 s on 16 vCPUs (Intel Xeon).", "Together these used 58 vCPU-minutes.", "Of these, the runs added for a study of the band edges with spin–orbit coupling (methods run: r²SCAN, r²SCAN+SOC) used 51 vCPU-minutes.", "A calculation may also rest on runs that weren't added for it."]}}